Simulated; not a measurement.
{"formula": "C22H27CoO6Ti", "space_group": "P1", "property": "electric field gradients and quadrupole couplings", "method": {"name": "r²SCAN+rVV10", "program": "dft", "known_error": "In our tests on 74 crystals, 83 quadrupole couplings of various elements lay typically 10% from the measured ones, and within 25% four times in five, though small ones can be far off."}, "notes": ["The gradients are for atoms at rest. Vzz is the tensor's principal value of largest size. A coupling is the size of eQVzz/h, for the isotope's tabulated quadrupole moment Q (Stone, IAEA, INDC(NDS)-0833, 2021). A site's number counts its element's sites in the structure's order.", "Our tests had no ²H. Where water or a CH₃, NH₃ or NH₄ group turns, a measured coupling is an average, and can be far smaller.", "The remaining notes are on the crystal's structure and ground state.", "In a crystal of molecules, the gap in r²SCAN+rVV10 was typically 35 to 45% narrower than by G₀W₀ in our tests."], "caution": "Some of these results are doubtful; see the notes after them.", "values": {"sites": {"Ti": {"Vzz_1e21_V_per_m2": -5.61, "asymmetry": 0.17, "isotope": "49Ti", "quadrupole_coupling_size_MHz": 33.5, "highest_NQR_line_MHz": 7.16}, "Co": {"Vzz_1e21_V_per_m2": 0.67, "asymmetry": 0.18, "Vzz_axis": "towards a neighbouring C", "isotope": "59Co", "quadrupole_coupling_size_MHz": 6.78, "highest_NQR_line_MHz": 1.45}, "H1": {"Vzz_1e21_V_per_m2": 2.68, "asymmetry": 0.07, "isotope": "2H", "quadrupole_coupling_size_MHz": 0.185, "highest_NQR_line_MHz": 0.142}, "H2": {"Vzz_1e21_V_per_m2": 2.95, "asymmetry": 0.06, "isotope": "2H", "quadrupole_coupling_size_MHz": 0.204, "highest_NQR_line_MHz": 0.156}, "H3": {"Vzz_1e21_V_per_m2": 2.94, "asymmetry": 0.04, "isotope": "2H", "quadrupole_coupling_size_MHz": 0.203, "highest_NQR_line_MHz": 0.154}, "H4": {"Vzz_1e21_V_per_m2": 2.67, "asymmetry": 0.06, "isotope": "2H", "quadrupole_coupling_size_MHz": 0.184, "highest_NQR_line_MHz": 0.141}, "H5": {"Vzz_1e21_V_per_m2": 2.97, "asymmetry": 0.03, "isotope": "2H", "quadrupole_coupling_size_MHz": 0.205, "highest_NQR_line_MHz": 0.156}, "H6": {"Vzz_1e21_V_per_m2": 2.91, "asymmetry": 0.05, "isotope": "2H", "quadrupole_coupling_size_MHz": 0.201, "highest_NQR_line_MHz": 0.154}, "H7": {"Vzz_1e21_V_per_m2": 2.9, "asymmetry": 0.06, "isotope": "2H", "quadrupole_coupling_size_MHz": 0.2, "highest_NQR_line_MHz": 0.153}, "H8": {"Vzz_1e21_V_per_m2": 2.96, "asymmetry": 0.04, "isotope": "2H", "quadrupole_coupling_size_MHz": 0.205, "highest_NQR_line_MHz": 0.156}, "H9": {"Vzz_1e21_V_per_m2": 2.96, "asymmetry": 0.04, "isotope": "2H", "quadrupole_coupling_size_MHz": 0.205, "highest_NQR_line_MHz": 0.155}, "H10": {"Vzz_1e21_V_per_m2": 2.81, "asymmetry": 0.03, "isotope": "2H", "quadrupole_coupling_size_MHz": 0.194, "highest_NQR_line_MHz": 0.147}, "H11": {"Vzz_1e21_V_per_m2": 2.85, "asymmetry": 0.03, "isotope": "2H", "quadrupole_coupling_size_MHz": 0.197, "highest_NQR_line_MHz": 0.149}, "H12": {"Vzz_1e21_V_per_m2": 2.8, "asymmetry": 0.02, "isotope": "2H", "quadrupole_coupling_size_MHz": 0.194, "highest_NQR_line_MHz": 0.146}, "H13": {"Vzz_1e21_V_per_m2": 2.97, "asymmetry": 0.05, "isotope": "2H", "quadrupole_coupling_size_MHz": 0.205, "highest_NQR_line_MHz": 0.156}, "H14": {"Vzz_1e21_V_per_m2": 2.78, "asymmetry": 0.03, "isotope": "2H", "quadrupole_coupling_size_MHz": 0.192, "highest_NQR_line_MHz": 0.146}, "H15": {"Vzz_1e21_V_per_m2": 2.81, "asymmetry": 0.02, "isotope": "2H", "quadrupole_coupling_size_MHz": 0.194, "highest_NQR_line_MHz": 0.146}, "H16": {"Vzz_1e21_V_per_m2": 2.78, "asymmetry": 0.01, "isotope": "2H", "quadrupole_coupling_size_MHz": 0.192, "highest_NQR_line_MHz": 0.145}, "H17": {"Vzz_1e21_V_per_m2": 2.66, "asymmetry": 0.07, "isotope": "2H", "quadrupole_coupling_size_MHz": 0.184, "highest_NQR_line_MHz": 0.141}, "H18": {"Vzz_1e21_V_per_m2": 2.94, "asymmetry": 0.04, "isotope": "2H", "quadrupole_coupling_size_MHz": 0.203, "highest_NQR_line_MHz": 0.154}, "H19": {"Vzz_1e21_V_per_m2": 2.72, "asymmetry": 0.02, "isotope": "2H", "quadrupole_coupling_size_MHz": 0.188, "highest_NQR_line_MHz": 0.142}, "H20": {"Vzz_1e21_V_per_m2": 2.78, "asymmetry": 0.02, "isotope": "2H", "quadrupole_coupling_size_MHz": 0.192, "highest_NQR_line_MHz": 0.145}, "H21": {"Vzz_1e21_V_per_m2": 2.78, "asymmetry": 0.07, "isotope": "2H", "quadrupole_coupling_size_MHz": 0.192, "highest_NQR_line_MHz": 0.147}, "H22": {"Vzz_1e21_V_per_m2": 2.78, "asymmetry": 0.02, "isotope": "2H", "quadrupole_coupling_size_MHz": 0.192, "highest_NQR_line_MHz": 0.145}, "H23": {"Vzz_1e21_V_per_m2": 2.94, "asymmetry": 0.05, "isotope": "2H", "quadrupole_coupling_size_MHz": 0.203, "highest_NQR_line_MHz": 0.155}, "H24": {"Vzz_1e21_V_per_m2": 2.76, "asymmetry": 0.01, "isotope": "2H", "quadrupole_coupling_size_MHz": 0.191, "highest_NQR_line_MHz": 0.144}, "H25": {"Vzz_1e21_V_per_m2": 2.77, "asymmetry": 0.03, "isotope": "2H", "quadrupole_coupling_size_MHz": 0.192, "highest_NQR_line_MHz": 0.145}, "H26": {"Vzz_1e21_V_per_m2": 2.81, "asymmetry": 0.01, "isotope": "2H", "quadrupole_coupling_size_MHz": 0.194, "highest_NQR_line_MHz": 0.146}, "H27": {"Vzz_1e21_V_per_m2": 2.81, "asymmetry": 0.02, "isotope": "2H", "quadrupole_coupling_size_MHz": 0.194, "highest_NQR_line_MHz": 0.146}, "C1": {"Vzz_1e21_V_per_m2": 2.65, "asymmetry": 0.19}, "C2": {"Vzz_1e21_V_per_m2": 5.22, "asymmetry": 0.07}, "C3": {"Vzz_1e21_V_per_m2": -6.46, "asymmetry": 0.01}, "C4": {"Vzz_1e21_V_per_m2": -6.37, "asymmetry": 0.02}, "C5": {"Vzz_1e21_V_per_m2": -6.51, "asymmetry": 0.02}, "C6": {"Vzz_1e21_V_per_m2": 2.6, "asymmetry": 0.22}, "C7": {"Vzz_1e21_V_per_m2": 2.29, "asymmetry": 0.31}, "C8": {"Vzz_1e21_V_per_m2": 2.22, "asymmetry": 0.32}, "C9": {"Vzz_1e21_V_per_m2": 2.42, "asymmetry": 0.18}, "C10": {"Vzz_1e21_V_per_m2": 2.54, "asymmetry": 0.21}, "C11": {"Vzz_1e21_V_per_m2": 0.67, "asymmetry": 0.19}, "C12": {"Vzz_1e21_V_per_m2": 0.62, "asymmetry": 0.06}, "C13": {"Vzz_1e21_V_per_m2": 2.34, "asymmetry": 0.26}, "C14": {"Vzz_1e21_V_per_m2": 4.24, "asymmetry": 0.03}, "C15": {"Vzz_1e21_V_per_m2": 0.81, "asymmetry": 0.92}, "C16": {"Vzz_1e21_V_per_m2": 5.43, "asymmetry": 0.1}, "C17": {"Vzz_1e21_V_per_m2": 2.66, "asymmetry": 0.11}, "C18": {"Vzz_1e21_V_per_m2": 0.52, "asymmetry": 0.34}, "C19": {"Vzz_1e21_V_per_m2": 0.85, "asymmetry": 0.85}, "C20": {"Vzz_1e21_V_per_m2": 2.43, "asymmetry": 0.21}, "C21": {"Vzz_1e21_V_per_m2": -6.53, "asymmetry": 0.01}, "C22": {"Vzz_1e21_V_per_m2": 2.01, "asymmetry": 0.35}, "O1": {"Vzz_1e21_V_per_m2": -0.143, "asymmetry": 0.91, "isotope": "17O", "quadrupole_coupling_size_MHz": 0.089, "highest_NQR_line_MHz": 0.024}, "O2": {"Vzz_1e21_V_per_m2": -0.183, "asymmetry": 0.64, "isotope": "17O", "quadrupole_coupling_size_MHz": 0.113, "highest_NQR_line_MHz": 0.032}, "O3": {"Vzz_1e21_V_per_m2": 0.47, "asymmetry": 0.89, "isotope": "17O", "quadrupole_coupling_size_MHz": 0.291, "highest_NQR_line_MHz": 0.078}, "O4": {"Vzz_1e21_V_per_m2": -0.58, "asymmetry": 0.03, "isotope": "17O", "quadrupole_coupling_size_MHz": 0.36, "highest_NQR_line_MHz": 0.108}, "O5": {"Vzz_1e21_V_per_m2": 13.2, "asymmetry": 0.74, "isotope": "17O", "quadrupole_coupling_size_MHz": 8.16, "highest_NQR_line_MHz": 2.25}, "O6": {"Vzz_1e21_V_per_m2": -19.8, "asymmetry": 0.63, "isotope": "17O", "quadrupole_coupling_size_MHz": 12.2, "highest_NQR_line_MHz": 3.44}}}, "structure": {"cell": {"a": 7.44, "b": 9.414, "c": 9.44, "alpha": 112.07, "beta": 97.01, "gamma": 112.53}, "sites": [["Ti", "1a", 0.0064, -0.0029, -0.0001], ["Co", "1a", 0.1245, 0.7388, 0.4232], ["H", "1a", 0.0555, 0.3291, 0.3117], ["H", "1a", 0.0846, 0.3611, 0.0542], ["H", "1a", 0.1222, 0.1651, 0.7793], ["H", "1a", 0.1616, 0.2623, 0.4396], ["H", "1a", 0.2257, 0.7778, 0.9491], ["H", "1a", 0.2738, 0.9721, 0.2551], ["H", "1a", 0.2905, 0.9772, 0.8], ["H", "1a", 0.389, 0.3, 0.3005], ["H", "1a", 0.3997, 0.3026, 0.0221], ["H", "1a", 0.4154, 0.4108, 0.8109], ["H", "1a", 0.4559, 0.6258, 0.8786], ["H", "1a", 0.5579, 0.5668, 1.0139], ["H", "1a", 0.551, 0.8547, 0.8274], ["H", "1a", 0.5807, 0.3996, 0.5918], ["H", "1a", 0.5754, 0.5968, 0.6311], ["H", "1a", 0.6068, 0.9823, 0.4152], ["H", "1a", 0.6277, 0.9138, 0.1438], ["H", "1a", 0.7268, 0.1693, 0.0809], ["H", "1a", 0.7393, 0.2444, 0.3767], ["H", "1a", 0.7243, 0.3522, 0.8155], ["H", "1a", 0.7725, 0.8216, 0.2045], ["H", "1a", 0.8078, 0.5843, 0.629], ["H", "1a", 0.7981, 0.8517, 0.6424], ["H", "1a", 0.8582, 0.0151, 0.4848], ["H", "1a", 0.8744, 0.5335, 1.0066], ["H", "1a", 0.9126, 0.3119, 0.5628], ["H", "1a", 0.9635, 0.5147, 0.8376], ["C", "1a", -0.0037, 0.126, 0.8257], ["C", "1a", 0.0216, 0.2352, 0.3585], ["C", "1a", 0.1823, 0.665, 0.5571], ["C", "1a", 0.2303, 0.963, 0.5175], ["C", "1a", 0.2322, 0.6854, 0.2696], ["C", "1a", 0.2743, 0.915, 0.0053], ["C", "1a", 0.2999, 0.0173, 0.1663], ["C", "1a", 0.3025, 0.0193, 0.9257], ["C", "1a", 0.3554, 0.1892, 0.1894], ["C", "1a", 0.362, 0.191, 0.0427], ["C", "1a", 0.5257, 0.5463, 0.8901], ["C", "1a", 0.6682, 0.5404, 0.6619], ["C", "1a", 0.6929, 0.9629, 0.8491], ["C", "1a", 0.7197, 0.5881, 0.8403], ["C", "1a", 0.7596, 0.0313, 0.4032], ["C", "1a", 0.7592, 0.9393, 0.2332], ["C", "1a", 0.787, 0.1278, 0.9833], ["C", "1a", 0.8278, 0.4915, 0.8774], ["C", "1a", 0.8524, 0.2201, 0.4354], ["C", "1a", 0.8238, 0.9604, 0.7524], ["C", "1a", 0.8579, 0.6463, 0.3514], ["C", "1a", 0.9762, 0.2289, 0.9704], ["O", "1a", 0.2185, 0.6154, 0.6471], ["O", "1a", 0.3047, 0.1136, 0.579], ["O", "1a", 0.3088, 0.6569, 0.1697], ["O", "1a", 0.6812, 0.5884, 0.3092], ["O", "1a", 0.8549, 0.7697, 0.9326], ["O", "1a", 0.9454, 0.0625, 0.2232]], "relaxed_in": "r²SCAN+rVV10", "starting_structure": "a measured one from the Crystallography Open Database"}, "ground_state": {"method": "r²SCAN+rVV10", "program": "dft", "energy_above_hull_meV_per_atom": 217, "magnetic_order": "none"}, "notes_on_the_results": {"notes": ["By Löwdin's projections, Co's d orbitals hold 7.77 electrons, and dxy + dx²−y² − (dxz + dyz)/2 − dz² is +0.01, with z along the axis of Vzz. These counts move charge from anions to cations, so they compare only between sites with like neighbours, and to about 0.03 electron. A positive imbalance makes Vzz more positive, but uneven p orbitals, which aren't counted, often outweigh it.", "Where the asymmetry is near 1, Vzz's sign and axis say little.", "The remaining notes are on the crystal's structure and ground state.", "Its volume ends 6% smaller than in the measured structure from which it began. The calculation leaves out thermal and zero-point expansion."]}, "run_times": {"this_property": ["r²SCAN+rVV10 single point with electric field gradients (57 atoms, 80 k-points): 54 s on 16 vCPUs (AMD EPYC).", "r²SCAN+rVV10 single point (57 atoms, 80 k-points): 60 s on 16 vCPUs (AMD EPYC).", "Together these used 30 vCPU-minutes."]}}